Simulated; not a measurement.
{"formula": "P2Te4O13", "space_group": "P2_1/c", "property": "refractive index and optical absorption", "method": {"name": "r²SCAN+rVV10 by independent particles, moved to HSE06's gap, without excitons, local fields, phonons or spin–orbit coupling", "program": "dft", "known_error": "In our tests on 54 crystals with direct gaps over 1.2 eV, it missed the refractive index measured below the gap by 3% on average, while Abbe numbers were about a quarter too high, and absorption near the edge was often only half the measured."}, "notes": ["Local fields would lower the index and the absorption most for light polarised perpendicular to its layers. In our tests on four layered semiconductors, that index less the one within the layers was 0.2 to 0.6 too high, so a large birefringence may be half the real one, and a small one many times too small or of the wrong sign. If p, d or f levels of Te form a band edge, spin–orbit coupling mixes them, which can brighten a weak or forbidden transition, though not one that parity forbids, and can shrink the spread between polarisations.", "Coordinates of k are in the reciprocal axes of the conventional cell.", "The remaining notes are on the crystal's structure and ground state.", "The gap in r²SCAN+rVV10 is typically 20 to 30% too narrow, by our tests."], "caution": "Some of these results are doubtful; see the notes after them.", "values": {"refractive_index_at_long_wavelengths": 2.01, "electronic_permittivity": 4.03, "refractive_index_at_589_nm": 2.06, "refractive_index_at_589_nm_by_polarisation": {"at 49° from a": 2.04, "along b": 2.04, "at 21° from c": 2.1}, "birefringence_at_long_wavelengths": 0.055, "birefringence_at_589_nm": 0.06, "abbe_number": 28, "onset_of_direct_absorption_at_1_per_μm_eV": 4.66, "onset_above_band_gap_eV": 0.15, "onset_of_direct_absorption_at_10_per_μm_eV": 5.04, "direct_absorption_at_589_nm_per_μm": 0, "efficiency_of_an_ideal_solar_cell_0.5_μm_thick_by_direct_absorption_percent": 0.0}, "structure": {"cell": {"a": 11.198, "b": 4.645, "c": 22.442, "beta": 117.17}, "sites": [["P", "4e", 0.1365, 0.2425, 0.4426], ["P", "4e", 0.3025, 0.2184, 0.1775], ["Te", "4e", 0.0091, 0.6916, 0.8106], ["Te", "4e", 0.1821, 0.737, 0.5598], ["Te", "4e", 0.3491, 0.7009, 0.925], ["Te", "4e", 0.4778, 0.1979, 0.8491], ["O", "4e", 0.0113, 0.0642, 0.3982], ["O", "4e", 0.0414, 0.6677, 0.2346], ["O", "4e", 0.1057, 0.1291, 0.9982], ["O", "4e", 0.1653, 0.0208, 0.9042], ["O", "4e", 0.182, 0.0141, 0.1292], ["O", "4e", 0.194, 0.5615, 0.8473], ["O", "4e", 0.2585, 0.0398, 0.4794], ["O", "4e", 0.2702, 0.1856, 0.7322], ["O", "4e", 0.3073, 0.0259, 0.6334], ["O", "4e", 0.3505, 0.5921, 0.5721], ["O", "4e", 0.4036, 0.6558, 0.3555], ["O", "4e", 0.4349, 0.0536, 0.203], ["O", "4e", 0.4353, 0.1551, 0.4246]], "relaxed_in": "r²SCAN+rVV10", "starting_structure": "a measured one from the Crystallography Open Database"}, "ground_state": {"method": "r²SCAN+rVV10", "program": "dft", "energy_above_hull_meV_per_atom": 0, "magnetic_order": "none"}, "notes_on_the_results": {"notes": ["Every transition is moved up by 0.84 eV, which makes the least direct gap 4.51 eV, as in HSE06. That is also its band gap.", "The transition across r²SCAN+rVV10's least direct gap, at the zone-boundary point k = (0.5, 0, 0), is forbidden or nearly so: its Kane energy 2|p|²/m is under 0.01 eV. The first transition at that point whose mean Kane energy is 1 eV or more lies 0.67 eV higher.", "Some polarisation reaches 1 per μm at 4.63 eV, and at 4.89 eV all of them do, a spread of 0.26 eV. The first polarisation lies perpendicular to the ab plane and the last along b, 90° apart. In between, the strongest absorption falls back to 0.88 per μm, at 4.82 eV.", "Up to 12 eV, the mean ε₂, smoothed by 0.1 eV, has a peak of 5.4 at 6.7 eV.", "Spin–orbit coupling, which is left out, narrows the least direct gap by 0.08 eV, and may move the onsets by as much.", "The onsets share the error of HSE06's gap. In our tests on crystals other than halides to which it gave 4 to 6 eV, HSE06 missed 14 measured band gaps by 0.4 eV on average, nearly always too narrow, and 28 edges of absorption by as much, either way."]}, "run_times": {"this_property": ["HSE06 single point with band energies (76 atoms, 6 k-points, bands at 6 k-points): 2.3 min on 32 vCPUs (Intel Xeon).", "r²SCAN+rVV10 single point with independent-particle optics (76 atoms, 18 k-points, 527 bands, k·p interpolation between the k-points): 1.9 min on 16 vCPUs (AMD EPYC).", "r²SCAN+rVV10 single point with independent-particle optics (76 atoms, 18 k-points, 1 k-point for the optics, 128 empty bands): 88 s on 16 vCPUs (AMD EPYC).", "Together these used 2.1 vCPU-hours."]}}